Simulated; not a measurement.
{"formula": "CdCl2", "space_group": "R-3m", "property": "the optical frequencies, with the atoms that move in each", "method": {"name": "lattice dynamics at Γ, starting from the crystal as relaxed in r²SCAN+D3", "program": "our DFT code", "run_in": "r²SCAN+D3", "as_run": ["Our DFT code calculated the vibrations at Γ by perturbation theory in r²SCAN+D3, for the relaxed crystal."], "in_general": "The harmonic frequencies at the zone centre of the primitive cell are calculated in the ground state's own method and magnetic order, for a metal or an insulator. They leave out the longitudinal shift, anharmonicity and the rest of the zone, so they can't show that a crystal is stable. Against 15 or more crystals' measurements, r²SCAN's and HSE06's highest frequency was typically 2 or 3% off, more if soft. Our DFT code gives the force constants, or VASP the forces on displaced atoms, from which our own scripts take them. The scripts impose the crystal's symmetry and the acoustic sum rule, and find the modes."}, "notes": ["Our DFT code calculated the vibrations at Γ by perturbation theory in r²SCAN+D3, for the relaxed crystal."], "values": {"lowest_optical_vibration_at_Γ_in_cm⁻¹": 135, "highest_vibration_at_Γ_without_the_longitudinal_shift_in_cm⁻¹": 232}, "structure": {"cell": {"a": 3.84, "c": 17.501}, "sites": [["Cd", "3a", 0, 0, 0], ["Cl", "6c", 0, 0, 0.2515]], "relaxed_in": "r²SCAN+D3", "starting_structure": "a measured one from the Crystallography Open Database"}, "notes_on_the_results": {"notes": ["Optical vibrations at Γ in cm⁻¹, each with the element that has the largest share of its kinetic energy: 135 (×2, 100% Cl), 157 (×2, 61% Cl), 207 (61% Cl), 232 (100% Cl). In a polar crystal these are the transverse frequencies.", "Each element's frequency in cm⁻¹, if one of its atoms moved in every primitive cell, all in step, with the other atoms held, as a root mean square over sites and directions: Cd 109 and Cl 156. That leaves out the forces between an atom and its own copies, the nearest 3.8 Å away, so an atom that moved alone could be far faster. The root mean square of all the frequencies at Γ, with the three acoustic ones as zero, is 142 cm⁻¹."]}, "run_times": {"this_calculation": ["Our DFT code, r²SCAN+D3 DFPT Γ-point phonons with their ground state (3 atoms, 196 k-points): 19 s on 4 vCPUs (AMD EPYC)."]}}